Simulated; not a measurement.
{"formula": "La4Cu6MnS10", "space_group": "P-1", "property": "a calculation that gave no result", "of": "the band gap in LAK, TASK, mTASK or HLE17, semilocal stand-ins for a hybrid", "method": {"name": "a meta-GGA made for gaps, starting from the crystal as relaxed in r²SCAN", "program": "VASP 6.6.1", "settings": {"functional": "HLE17"}, "in_general": "Each meta-GGA is self-consistent on the ground state's structure and magnetic order, without spin–orbit coupling. Against measured gaps, our mean signed errors for s–p semiconductors and for insulators over 4.5 eV were: TASK +0.1 and −0.5 eV, mTASK +0.4 and +0.5, LAK −0.2 and −2.4, HLE17 −0.3 and −1.7, and r²SCAN −0.6 and −2.5. All were low for oxides with empty d shells, and TASK averaged −0.7 in oxides and fluorides. VASP gives the levels, and our own scripts find the band edges. Any check in GPAW calls Libxc through a wrapper of our own for LAK and HLE17, and makes some of its PAW files afresh."}, "notes": ["Its times may leave out other runs that it had begun."], "structure": {"cell": {"a": 6.604, "b": 7.301, "c": 8.822, "alpha": 83.56, "beta": 74.3, "gamma": 89.86}, "sites": [["La", "2i", 0.2234, 0.426, 0.6722], ["La", "2i", 0.4421, 0.0899, 0.2523], ["Cu", "2i", 0.057, 0.8391, 0.5492], ["Cu", "2i", 0.1671, 0.4041, 0.0734], ["Cu", "2i", 0.2764, 0.7039, 0.1543], ["Mn", "1a", 0, 0, 0], ["S", "2i", 0.0293, 0.9142, 0.283], ["S", "2i", 0.1802, 0.4069, 0.3315], ["S", "2i", 0.1804, 0.6924, 0.9187], ["S", "2i", 0.372, 0.2056, 0.9258], ["S", "2i", 0.41, 0.7707, 0.4997]], "relaxed_in": "r²SCAN", "starting_structure": "a measured one from the Crystallography Open Database"}, "notes_on_the_results": {"notes": ["It was stopped before it finished."]}, "run_times": {"this_calculation": ["VASP, HLE17 ground state and band-edge search, including its r²SCAN start, unfinished (42 atoms, 18 k-points, spin-polarised): 20 h on 16 vCPUs (AMD EPYC)."]}}